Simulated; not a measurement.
{"formula": "La9InSn2", "space_group": "P4/mmm", "property": "magnetic moments under pressure", "method": {"name": "r²SCAN, from cells of slightly less and more volume with the shape and atoms relaxed, at 0 K", "program": "dft", "known_error": "In our tests of r²SCAN on three strongly magnetic metals, the net moment's fall with pressure was within 12% of the measured one in two of them, but three times too small in YFe₂, and in 29 crystals whose d ln m/d ln V was 1 or more, another meta-GGA found no magnetic order in half, and typically differed by a factor of two in the rest."}, "notes": ["The values leave out spin–orbit coupling."], "caution": "The crystal's structure or ground state is in some doubt; see the notes after the results.", "structure": {"cell": {"a": 5.066, "c": 15.148}, "sites": [["La", "1a", 0, 0, 0], ["La", "2e", 0, 0.5, 0.5], ["La", "2g", 0, 0, 0.3341], ["La", "4i", 0, 0.5, 0.1686], ["In", "1c", 0.5, 0.5, 0], ["Sn", "2h", 0.5, 0.5, 0.3335]], "relaxed_in": "r²SCAN", "starting_structure": "a calculated one from the Alexandria database"}, "values": {"log_moment_slope_with_log_volume": 9.51, "hydrostatic_bulk_modulus_GPa": 40.9}, "ground_state": {"method": "r²SCAN", "program": "dft", "energy_above_hull_meV_per_atom": 0, "magnetic_order": "ferromagnetic", "kind_of_order_is_decided_in_this_method": false}, "notes_on_the_results": {"notes": ["With 2% less and more volume (steps of 0.02 in ln V), and the shape and atoms relaxed, in the same magnetic order, the pressure changes by +0.86 and −0.78 GPa, which is a bulk modulus of 40.9 GPa. Each 1% of volume changes a by 0.34% and c by 0.32%.", "The integral of the spin density's size, which is 0.20 μB per atom, changes by −15.63% when squeezed and by +22.41% when stretched, so d ln m/d ln V is 9.51. The net moment changes by −0.326 and +0.468 μB per formula unit.", "The remaining notes are on the crystal's structure and ground state.", "The magnetic order is undecided, since the lowest states are too close to rank with confidence. DFT often gives a metal weak moments that the real one lacks, so this one's may not be real."]}, "run_times": {"this_property": ["r²SCAN relaxation in a fixed cell, 5 runs (12 atoms, 256 k-points, spin-polarised): from 51 s (1 step) to 1.9 min (4 steps) on 16 vCPUs (AMD EPYC), summing to 7.5 min."]}}